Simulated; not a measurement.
{"formula": "VCo3Ni4", "space_group": "I4/mmm", "property": "relaxed structure and formation energy", "method": {"name": "r²SCAN", "program": "dft", "known_error": "On magnetic metals in our tests, it missed measured formation enthalpies by 0.08 eV per atom and volumes by 2% on average. Its competing phases and elements may have used any of our builds. Put on one zero, their energies agreed within 0.13 meV per atom in nine of ten, but about one magnetic run in fifty ended in another state."}, "notes": ["A learned potential took the relaxation's first steps, and DFT finished it. No distortion of lower symmetry was looked for, except any that an order of spins or orbitals brings, so the crystal may be unstable against one.", "The hull is built from a list of measured and predicted phases of these elements, in the same method. Most of those were relaxed by a learned potential and then loosely by DFT, which in a few left the potential's cell as it was.", "In our tests the cohesive energies of 22 transition metals missed by 0.4 eV per atom on average, and a compound carries its elements' errors in proportion.", "The states at the Fermi level are averaged over about 0.1 eV.", "A label such as Co1 counts that element's sites, in the structure's order.", "The formation energy is relative to bcc V, ferromagnetic fcc Co (lower in r²SCAN than its usual form) and ferromagnetic fcc Ni.", "Our list of phases has no other structure of this formula, so none was compared.", "r²SCAN puts the magnetic metals Cr, Fe and Co too low in energy beside many of their compounds, so one that has been made can seem unstable, most of all where that element is among its competing phases. In our tests, the formation energies of CoSb, Co₂P, Zr₂Co, HfCo₂, FeGe, FeSi and Cr₃Si lay about 0.1 to 0.2 eV per atom above measured ones, but those of Pt's alloys with Cr or Fe (CrPt₃, FePt, FePt₃ and Fe₃Pt) lay about as far below.", "r²SCAN can give a metal moments that are too large, or that the real one lacks, and can choose the wrong order."], "values": {"formation_energy_eV_per_atom": -0.061, "energy_above_hull_meV_per_atom": 61, "cohesive_energy_eV_per_atom": 4.74, "band_gap_eV": 0.0, "states_at_fermi_level_per_eV_per_atom": 0.69, "unenhanced_sommerfeld_coefficient_mJ_per_K2_per_mol_of_atoms": 1.64, "density_g_per_cm3": 8.85, "volume_Å3_per_atom": 10.85, "magnetic_order": "ferrimagnetic", "kind_of_order_is_decided_in_this_method": true, "net_moment_μB_per_formula_unit": 6.54, "dimensions_of_bonding": 3, "is_polar": false, "nearest_neighbours_Å": {"Co–Co": 2.44, "Ni–Ni": 2.44, "V–Co": 2.44}, "neighbours": {"V": "4 Co at 2.44 Å and 8 Ni at 2.50 Å [cuboctahedron]", "Co1": "4 V at 2.44 Å and 8 Ni at 2.50 Å [cuboctahedron]", "Co2": "4 Co at 2.44 Å and 8 Ni (4 at 2.50 and 4 at 2.53 Å) [cuboctahedron]", "Ni": "4 Ni at 2.44 Å, 6 Co (4 at 2.50 and 2 at 2.53 Å) and 2 V at 2.50 Å [cuboctahedron]"}, "shortest_distances_of_other_pairs_Å": {"V–V": 3.45}, "lowest_mixture_of_other_formulas": [{"formula": "Co3Ni", "space_group": "P6_3/mmc", "share_of_atoms": 0.5, "formation_energy_eV_per_atom": -0.021, "structure_is_from": "the Materials Project"}, {"formula": "VNi3", "space_group": "I4/mmm", "share_of_atoms": 0.5, "formation_energy_eV_per_atom": -0.223, "structure_is_from": "the Materials Project"}], "energy_above_that_mixture_meV_per_atom": 61}, "structure": {"cell": {"a": 3.454, "c": 14.547}, "sites": [["V", "2a", 0, 0, 0], ["Co", "2b", 0, 0, 0.5], ["Co", "4e", 0, 0, 0.2515], ["Ni", "8g", 0, 0.5, 0.1243]], "relaxed_in": "r²SCAN", "before_relaxation": {"source": "a calculated one from the Alexandria database", "space_group": "I4/mmm", "cell": {"a": 3.489, "c": 14.495}, "sites": [["V", "2a", 0, 0, 0], ["Co", "2b", 0, 0, 0.5], ["Co", "4e", 0, 0, 0.2524], ["Ni", "8g", 0, 0.5, 0.1254]]}}, "run_times": {"relaxation_and_ground_state": ["The learned potential PET-OMat, first guess at the structure, which DFT may not use (8 atoms): 9 s on 4 vCPUs (AMD EPYC).", "r²SCAN single point, 3 runs (spin-polarised): from 30 s (8 atoms, 100 k-points) to 56 s (16 atoms, 196 k-points, light settings) on 4 vCPUs (AMD EPYC), summing to 2.2 min.", "r²SCAN relaxation, 3 runs (spin-polarised): from 9 s (8 atoms, 512 k-points, 6 steps) to 48 s (16 atoms, 216 k-points, 8 steps) on 16 vCPUs (AMD EPYC), summing to 81 s.", "r²SCAN single point, 9 runs: from 8 s (8 atoms, 400 k-points, light settings) to 30 s (8 atoms, 1,125 k-points, spin-polarised) on 4 vCPUs (AMD EPYC), summing to 2.8 min.", "r²SCAN single point, 5 runs (16 atoms, spin-polarised): from 13 s (200 k-points, light settings) to 33 s (288 k-points, light settings) on 16 vCPUs, summing to 2.0 min.", "r²SCAN single point with band energies (8 atoms, 1,125 k-points, bands at 223 k-points, spin-polarised): 17 s on 16 vCPUs (AMD EPYC).", "Together these used 78 vCPU-minutes."]}}